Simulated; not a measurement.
{"formula": "GeSi2Se6", "space_group": "C2/c", "property": "lattice thermal conductivity", "of": {"temperature_K": 300}, "method": {"name": "the phonons' Boltzmann equation with three-phonon, four-phonon and isotope scattering, and wave-like tunnelling between branches, on forces from r²SCAN+rVV10", "program": "The DFT code, phono3py 4.13 and FourPhonon 1.3, with our own scripts for the force constants", "known_error": "In our test of r²SCAN near 300 K on 44 crystals that are bonded in three dimensions, it lay typically 13% above single crystals' measured values and 50% above polycrystals', and one in ten was off by a factor of 2."}, "notes": ["Ge and Si are ordered here on sites with like surroundings, over which a real sample may mix them at random. The conductivity is the ordered model's. Scattering by disorder is left out, so the disordered alloy's may be several times lower, above all where it mixes unlike masses.", "The conductivity is a mean over directions, for the perfect lattice as it is at 0 K, whether or not that survives to this temperature.", "The force constants were fitted to the forces in 78 randomly displaced supercells, with Born charges found by perturbation theory with r²SCAN.", "The strongest bonds set the cubic forces' share, which says little of a loosely held atom.", "The carriers' medians are weighted by the heat that each mode carries, and that of the free path needn't be the product of the other two. These medians follow whichever modes still carry the heat, so more scattering can raise them.", "Branches are counted from the lowest at each wavevector.", "The phonons' mesh has 450 wavevectors, and a listed mode's share of the heat is that of all its equivalent wavevectors together. The modes nearest Γ also stand for the longer waves that the mesh misses, so their shares, and those of the lowest frequencies, depend on the mesh.", "Tunnelling between branches is in the conductivity, and is left out of the shares of the heat and of the medians.", "An element's sites are numbered in the order in which the structure lists them.", "Wavevectors q are in the reciprocal axes of the conventional cell.", "The remaining notes are on the crystal's structure and ground state.", "The gap in r²SCAN+rVV10 is typically 20 to 30% too narrow, by our tests."], "structure": {"cell": {"a": 13.067, "b": 13.271, "c": 6.034, "beta": 116.63}, "sites": [["Ge", "4e", 0, 0.2022, 0.25], ["Si", "8f", 0.2113, 0.4179, 0.3449], ["Se", "8f", 0.1038, 0.0911, 0.5918], ["Se", "8f", 0.1214, 0.2808, 0.1062], ["Se", "8f", 0.1524, 0.4294, 0.646]], "relaxed_in": "r²SCAN+rVV10", "starting_structure": "a calculated one from the Alexandria database"}, "values": {"conductivity_W_per_m_K": 1.8, "conductivity_by_axis_W_per_m_K": {"a": 2.1, "b": 1.6, "c": 1.7}, "principal_conductivities_W_per_m_K": [1.6, 1.7, 2.1], "isotopically_pure_conductivity_W_per_m_K": 1.8, "conductivity_in_100_nm_grains_W_per_m_K": 1.3, "conductivity_by_axis_within_one_100_nm_grain_W_per_m_K": {"a": 1.5, "b": 1.2, "c": 1.2}, "frequency_below_which_heat_is_carried_in_100_nm_grains_cm-1": {"50%": 39, "90%": 128}, "percent_of_heat_by_the_lowest_three_branches_in_100_nm_grains": 56, "lattice_thermal_diffusivity_mm2_per_s": 1.2, "isochoric_heat_capacity_MJ_per_m3_K": 1.45, "heat_carriers": {"median_free_path_nm": 31, "median_speed_km_per_s": 1.8, "median_lifetime_ps": 16, "percent_of_heat_capacity_that_carries_half_the_heat": 0.85}, "frequency_below_which_heat_is_carried_cm-1": {"50%": 31, "90%": 105}, "percent_of_heat_by_frequency_cm-1": {"0 to 20": 21, "20 to 40": 44, "40 to 60": 13, "60 to 80": 5, "80 to 100": 5, "100 to 120": 3, "120 to 140": 2, "140 to 160": 1, "over 160": 5}, "percent_of_heat_by_branch": {"1": 27, "2": 21, "3": 20, "4": 5, "5": 2, "6": 2, "7 to 54": 24}, "modes_that_carry_the_most_heat": [{"branch": 1, "at": "q = (1/5, 0, −1/9)", "equivalent_wavevectors": 2, "frequency_cm-1": 14, "speed_km_per_s": 2.7, "lifetime_ps": 81, "percent_of_heat": 2.8}, {"branch": 3, "at": "q = (0, 0, 1/9)", "equivalent_wavevectors": 2, "frequency_cm-1": 22, "speed_km_per_s": 3.1, "lifetime_ps": 55, "percent_of_heat": 2.4}, {"branch": 3, "at": "q = (1/5, 0, −1/9)", "equivalent_wavevectors": 2, "frequency_cm-1": 21, "speed_km_per_s": 3.0, "lifetime_ps": 46, "percent_of_heat": 2.0}, {"branch": 1, "at": "q = (0, 0, 1/9)", "equivalent_wavevectors": 2, "frequency_cm-1": 15, "speed_km_per_s": 2.7, "lifetime_ps": 56, "percent_of_heat": 2.0}, {"branch": 3, "at": "q = (1/5, 0, 0)", "equivalent_wavevectors": 2, "frequency_cm-1": 22, "speed_km_per_s": 3.8, "lifetime_ps": 33, "percent_of_heat": 2.0}, {"branch": 3, "at": "q = (1/5, 1/5, −1/9)", "equivalent_wavevectors": 4, "frequency_cm-1": 29, "speed_km_per_s": 3.2, "lifetime_ps": 25, "percent_of_heat": 1.9}, {"branch": 2, "at": "q = (0, 1/5, 1/9)", "equivalent_wavevectors": 4, "frequency_cm-1": 21, "speed_km_per_s": 2.4, "lifetime_ps": 39, "percent_of_heat": 1.7}, {"branch": 3, "at": "q = (1/5, 1/5, 0)", "equivalent_wavevectors": 4, "frequency_cm-1": 31, "speed_km_per_s": 3.6, "lifetime_ps": 17, "percent_of_heat": 1.5}], "heat_capacity_weighted_anharmonic_linewidth_percent_of_frequency": 1.5, "cubic_forces_at_classical_thermal_displacements_percent_of_harmonic": 17, "four_phonon_percent_of_heat_carrying_phonons_scattering": 13, "tunnelling_percent_of_conductivity": 8}, "ground_state": {"method": "r²SCAN+rVV10", "program": "dft", "energy_above_hull_meV_per_atom": 54, "magnetic_order": "none"}, "notes_on_the_results": {"notes": ["The direction of the lowest principal value lies along b.", "The conductivity would be 16% higher without four-phonon scattering, and unchanged in the relaxation-time approximation.", "Our own correction for the longest sound waves, which phono3py's mesh samples poorly, gives 13% of the conductivity.", "The grains' walls are taken to scatter every phonon. The conductivity in grains includes 0.14 W/(m K) of tunnelling, which was calculated again with the walls' scattering added to the modes' widths. The values by axis within one grain include tunnelling.", "Tunnelling isn't calculated again for the mean values without four-phonon scattering and with one isotope of each element, but is held at 0.14 W/(m K).", "By the fitted force constants, the lowest optical mode at Γ is 38 cm⁻¹, with 86% of its kinetic energy on Se (38% on Se3 and 30% on Se1); and the lowest mode of the waves that double the cell, at q = (1/2, 1/2, 0), is 26 cm⁻¹, with 84% of its kinetic energy on Se (35% on Se3 and 29% on Se2). Under 40 cm⁻¹ the fit can be off by tens of cm⁻¹, and can hide a weak instability. A mode can be low because its atoms are heavy, so these shares needn't show which atom is held most loosely.", "A separate calculation of its harmonic spectrum, by frozen waves, found no imaginary mode at its own wavevectors."]}, "run_times": {"this_property": ["Drawing of randomly displaced supercells: 1 s on 4 vCPUs (Intel Xeon).", "r²SCAN+rVV10 single point, 82 runs: from 11 s (54 atoms, 4 k-points) to 55 s (90 atoms, 9 k-points) on 16 vCPUs (AMD EPYC), summing to 33 min.", "r²SCAN DFPT permittivity and Born charges with their ground state (18 atoms, 45 k-points, further k-points of its own for the field's response): 5 s on one H100 GPU.", "phono3py and FourPhonon, phonon Boltzmann transport with three-phonon scattering and randomly sampled four-phonon processes, after a fit of force constants to given forces (18 atoms, 450 three-phonon q-points): 5.2 min on 16 vCPUs (AMD EPYC).", "Together these used 10 vCPU-hours and 5 s of an H100."]}}